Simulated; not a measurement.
{"formula": "BaRuIn2Ga", "space_group": "P4/mmm", "property": "Mössbauer parameters", "of": {"nucleus": "99Ru"}, "method": {"name": "r²SCAN", "program": "dft", "known_error": "In our tests its isomer shifts missed 11 measured ones by 0.06 mm/s on average, of a range of 1.9."}, "notes": ["The parameters are for atoms at rest. Velocities are for the γ ray of 89.4 keV. The coupling is eQVzz, for the excited level's tabulated quadrupole moment Q of +231 mb (Stone, IAEA, INDC(NDS)-0833, 2021).", "The isomer shift is against Ru metal, from the density at the nucleus by a straight line that is fitted to the measured shifts of 11 sites. Four of those are complex ions, which we calculated in salts of our own choice. We haven't compared this nucleus's calculated couplings with measured ones.", "Spin–orbit coupling is left out, which can move the gradients at and beside In. In our tests it moved some heavy elements' by next to nothing, and Bi's in Bi₂Se₃ by over half."], "caution": "Some of these results are doubtful; see the notes after them.", "values": {"sites": {"Ru": {"isomer_shift_mm_per_s": -0.4, "quadrupole_coupling_mm_per_s": -0.03}}}, "structure": {"cell": {"a": 5.172, "c": 4.876}, "sites": [["Ba", "1a", 0, 0, 0], ["Ru", "1d", 0.5, 0.5, 0.5], ["In", "2e", 0, 0.5, 0.5], ["Ga", "1c", 0.5, 0.5, 0]], "relaxed_in": "r²SCAN", "starting_structure": "a calculated one from the Alexandria database"}, "ground_state": {"method": "r²SCAN", "program": "dft", "energy_above_hull_meV_per_atom": 105, "magnetic_order": "none"}, "notes_on_the_results": {"notes": ["At Ru, a coarser mesh of k-points changes the quadrupole coupling by 0.01 mm/s.", "So its gradient, in 10²¹ V/m², isn't given as a value: Vzz = −0.43 along c (towards a neighbouring Ga) and η = 0.", "By Löwdin's projections, Ru's d orbitals hold 7.58 electrons, and dxy + dx²−y² − (dxz + dyz)/2 − dz² is +0.07, with z along the axis of Vzz. These counts move charge from anions to cations, so they compare only between sites with like neighbours, and to about 0.03 electron. A positive imbalance makes Vzz more positive, but uneven p orbitals, which aren't counted, often outweigh it."]}, "run_times": {"this_property": ["r²SCAN single point with electric field gradients, 2 runs (5 atoms): 21 s (1,296 k-points) and 38 s (2,904 k-points) on 4 vCPUs (Intel Xeon).", "r²SCAN single point (5 atoms, 640 k-points): 13 s on 4 vCPUs (Intel Xeon).", "Together these used 4.8 vCPU-minutes."]}}